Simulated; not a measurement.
{"formula": "K2PdI4", "space_group": "I4/mmm", "property": "band gap", "method": {"name": "HSE06, without phonons or spin–orbit coupling, but for the values that name the coupling", "program": "dft", "known_error": "In our tests on nine compounds of Pd, Pt or Ir without moments, none an oxide, fluoride or chloride, HSE06 missed the measured gap by 0.3 eV on average, either way."}, "notes": ["The change that spin–orbit coupling makes to the gap is from HSE06 made self-consistent with it.", "Coordinates of k are in the reciprocal axes of the conventional cell."], "structure": {"cell": {"a": 7.931, "c": 9.017}, "sites": [["K", "4d", 0, 0.5, 0.25], ["Pd", "2a", 0, 0, 0], ["I", "8h", 0.2352, 0.2352, 0]], "relaxed_in": "r²SCAN+rVV10", "starting_structure": "a calculated one from the Alexandria database"}, "values": {"band_gap_eV": 1.67, "gap_type": "indirect", "valence_top_at": "Γ", "conduction_bottom_at": "zone-boundary point k = (0.5, 0.5, 0.5)", "least_direct_gap_eV": 2.05, "least_direct_gap_at": "zone-boundary point k = (0.5, 0.5, 0)", "band_gap_with_spin_orbit_eV": 1.63, "least_direct_gap_with_spin_orbit_eV": 1.96}, "ground_state": {"method": "r²SCAN+rVV10", "program": "dft", "energy_above_hull_meV_per_atom": 37, "band_gap_eV": 1.0, "band_gap_with_spin_orbit_eV": 0.95, "magnetic_order": "none"}, "run_times": {"this_property": ["HSE06 single point with band energies, 2 runs (7 atoms): 7 s (16 k-points, bands at 1 k-point) and 33 s (75 k-points, bands at 5 k-points) on 16 vCPUs (Intel Xeon).", "HSE06+SOC single point with band energies (7 atoms, 16 k-points, bands at 1 k-point): 45 s on 16 vCPUs (Intel Xeon).", "Together these used 23 vCPU-minutes."]}}